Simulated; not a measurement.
{"formula": "MgCd2O3", "space_group": "Cmc2_1", "property": "Seebeck coefficient against doping and temperature", "of": {"carriers": "holes"}, "method": {"name": "Boltzmann equation at a constant relaxation time, on r²SCAN's bands with spin–orbit coupling", "program": "The DFT code and BoltzTraP2 26.3.1"}, "notes": ["BoltzTraP2 interpolated the bands from 114 k-points that symmetry leaves distinct, and misses further points near the edges by about 1 meV.", "Each mass is that of one parabolic band with as many holes and the same conductivity or Seebeck coefficient.", "The values without an axis are for grains of all orientations side by side.", "While one sign of carrier conducts, the coefficient depends on how the relaxation time changes with energy, and not on its length. The second set of values has scattering in proportion to the density of states, which in doped crystals missed measurements by more, nearly always falling short, and sometimes had the wrong sign.", "Doping only moves the Fermi level in the static crystal's bands, which is crude at 10²¹ per cm³. Phonon drag and polarons are left out, and whether the crystal can be so doped or so heated isn't calculated.", "The remaining notes are on the crystal's structure and ground state.", "The gap of an oxide of Zn, Cd, In or tetravalent Sn in r²SCAN is often half the real one."], "caution": "Some of these results are doubtful; see the notes after them.", "structure": {"cell": {"a": 10.557, "b": 6.084, "c": 5.445}, "sites": [["Mg", "4a", 0, 0.1609, 0], ["Cd", "8b", 0.1628, 0.3277, 0.4904], ["O", "4a", 0, 0.1365, 0.3602], ["O", "8b", 0.1534, 0.3209, 0.9004]], "relaxed_in": "r²SCAN", "starting_structure": "a calculated one from the Alexandria database"}, "values": {"net_doping_per_cm3": [1e+18, 1e+19, 1e+20, 1e+21], "seebeck_coefficient_microvolt_per_K": {"300 K": [668, 471, 282, 128], "600 K": [797, 599, 403, 219], "900 K": [798, 661, 464, 271]}, "seebeck_coefficient_with_scattering_by_density_of_states_microvolt_per_K": {"300 K": [551, 355, 177, 45], "600 K": [688, 490, 295, 121], "900 K": [-541, 514, 371, 185]}, "seebeck_coefficient_by_axis_microvolt_per_K": {"a": {"300 K": [650, 453, 267, 117], "600 K": [778, 580, 384, 202], "900 K": [784, 644, 447, 255]}, "b": {"300 K": [675, 477, 285, 126], "600 K": [794, 596, 399, 214], "900 K": [797, 655, 457, 264]}, "c": {"300 K": [698, 500, 308, 148], "600 K": [832, 634, 437, 251], "900 K": [818, 689, 492, 298]}}, "conductivity_over_relaxation_time_1e18_per_ohm_m_s": {"300 K": [0.01, 0.1, 0.97, 8.4], "600 K": [0.007, 0.07, 0.7, 6.3], "900 K": [0.0055, 0.054, 0.53, 5.0]}, "conductivity_over_relaxation_time_by_axis_1e18_per_ohm_m_s": {"a": {"300 K": [0.013, 0.13, 1.2, 9.8], "600 K": [0.008, 0.08, 0.79, 6.9], "900 K": [0.0058, 0.056, 0.56, 5.2]}, "b": {"300 K": [0.011, 0.11, 1.1, 9.6], "600 K": [0.008, 0.08, 0.79, 7.2], "900 K": [0.0061, 0.059, 0.59, 5.5]}, "c": {"300 K": [0.0056, 0.056, 0.57, 5.7], "600 K": [0.0051, 0.051, 0.51, 5.0], "900 K": [0.0047, 0.045, 0.45, 4.4]}}, "undoped_seebeck_coefficient_microvolt_per_K": {"900 K": -634}, "undoped_seebeck_coefficient_with_scattering_by_density_of_states_microvolt_per_K": {"900 K": -669}, "undoped_seebeck_coefficient_by_axis_microvolt_per_K": {"a": {"900 K": -632}, "b": {"900 K": -627}, "c": {"900 K": -645}}, "undoped_conductivity_over_relaxation_time_1e18_per_ohm_m_s": {"900 K": 0.0045}, "undoped_conductivity_over_relaxation_time_by_axis_1e18_per_ohm_m_s": {"a": {"900 K": 0.0046}, "b": {"900 K": 0.0046}, "c": {"900 K": 0.0043}}, "undoped_carriers_of_each_sign_per_cm3": {"900 K": 4.2e+16}, "fermi_level_below_the_valence_band_top_eV": {"300 K": [-0.13, -0.07, 0.0, 0.08], "600 K": [-0.34, -0.22, -0.1, 0.03], "900 K": [-0.58, -0.4, -0.22, -0.03]}, "conductivity_mass_in_electron_masses": {"300 K": [2.8, 2.8, 2.9, 3.4], "600 K": [4.0, 4.0, 4.0, 4.4], "900 K": [5.3, 5.3, 5.3, 5.6]}, "seebeck_mass_in_electron_masses": {"300 K": [3.9, 3.9, 4.1, 4.9], "600 K": [5.3, 5.3, 5.3, 5.7], "900 K": [5.7, 5.7, 5.7, 5.8]}, "highest_power_factor_over_relaxation_time_1e10_W_per_m_K2_s": {"300 K": 14, "600 K": 30, "900 K": 37}, "doping_at_that_power_factor_per_cm3": {"300 K": 1e+21, "600 K": 1e+21, "900 K": 1e+21}, "seebeck_coefficient_at_that_power_factor_microvolt_per_K": {"300 K": 128, "600 K": 219, "900 K": 271}, "gap_of_these_bands_eV": 1.29}, "ground_state": {"method": "r²SCAN", "program": "dft", "energy_above_hull_meV_per_atom": 85, "magnetic_order": "none"}, "notes_on_the_results": {"notes": ["The undoped crystal's own electrons and holes change the coefficient by 10 μV/K or more up to 10¹⁸ per cm³ at 900 K, and the second set's often at heavier doping and lower temperature too. Those values hang on the gap, and on giving electrons and holes the same relaxation time. r²SCAN usually makes a gap too narrow. HSE06 gives these bands a gap of 2.27 eV.", "The bands have a gap of 1.29 eV, against a gap of 1.30 eV without spin–orbit coupling.", "Within 0.3 eV of their top, the valence bands have maxima at Γ (one valley), at Γ (one valley, 0.04 eV lower), at Γ (one valley, 0.13 eV lower), at the zone-boundary point k = (0, 0, 0.5) (one valley, 0.14 eV lower) and further off at other points. Here k is in the reciprocal axes of the conventional cell. Valleys with a barrier of under 15 meV between them count as one.", "The undoped values hang on the gap, and the coefficient above all on the assumption that electrons and holes have the same relaxation time. At 900 K they hold only for a perfect crystal, since a real one's defects can outnumber so few carriers. At 900 K the coefficient can be tens of μV/K off, since the sums count no state over 18 kT from the Fermi level. At 300 and 600 K the gap is too wide for the sums to give them.", "The highest power factor is sought among the dopings of 10¹⁷ to 10²¹ per cm³ that give the coefficient the carriers' own sign, and leave the Fermi level within 0.5 eV of the gap. At 300, 600 and 900 K it is still rising at one of those limits."], "on_the_method": {"known_error": "In our only tests with gaps over 1 eV in r²SCAN, on three oxides and TiCoSb, whose gaps reach 2.2 eV, it fell short of all 14 measured coefficients, typically by a third."}}, "run_times": {"this_property": ["r²SCAN+SOC single point with band energies, 3 runs (12 atoms, 72 k-points): from 19 s (bands at 27 k-points) to 37 s (bands at 60 k-points) on 16 vCPUs, summing to 79 s.", "BoltzTraP2, band interpolation and Boltzmann transport (12 atoms, 26 bands, 114 irreducible k-points): 9 s on 4 vCPUs (Intel Xeon).", "BoltzTraP2, band interpolation and search for valleys (12 atoms, 26 bands, 114 irreducible k-points): 3 s on 4 vCPUs (Intel Xeon).", "Together these used 22 vCPU-minutes."]}}